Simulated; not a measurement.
{"formula": "LiPm2OsO6", "space_group": "P2_1/c", "property": "effective masses", "method": {"name": "r²SCAN without spin–orbit coupling or phonons, as the bare bands' conductivity masses, averaged over each edge's carriers at 300 K", "program": "Our DFT code and BoltzTraP2 26.3.1"}, "notes": ["A carrier's mass is the harmonic mean over directions.", "The distance to the next band is the least at one k-point, among the states within 0.1 eV of the edge.", "The masses are averaged over magnetic domains.", "Spin–orbit coupling on its heavy atoms can change the masses markedly.", "Real 4f levels, which are left out, can lie within the gap, and then take the place of a band edge.", "The moments are held in their order, which a real crystal may have lost at 300 K. Another order, even of nearly the same energy, can halve or double a heavy mass.", "The remaining notes are on the crystal's structure and ground state.", "Pm is calculated as trivalent, with its 4f electrons held in the core, so their moment and levels are left out. Its PAW file is pslibrary's, regenerated with an added f projector that was set by agreement with VASP.", "A non-collinear magnetic order, of which none was calculated, may be lower.", "With spin–orbit coupling a gap in r²SCAN is usually too narrow, so it needn't be nearer the real one than the gap without.", "The ground state's values with spin–orbit coupling are our DFT code's without it, plus the changes that VASP finds in r²SCAN, since our DFT code can't add it with our PAW files that hold 4f electrons in the core.", "The magnetic orders were compared without spin–orbit coupling, which is strong on Os, and can change which is lowest.", "r²SCAN can choose the wrong magnetic order, or give one to a crystal that really has none."], "caution": "Some of these results are doubtful; see the notes after them.", "values": {"electron_mass_mₑ": 3.6, "electron_masses_by_direction_mₑ": {"at 21° from [101]": 2.4, "along b": 4.2, "at 14° from [10−1]": 5.6}, "electron_density_of_states_mass_mₑ": 3.9, "effective_density_of_conduction_states_at_300_K_per_cm3": 1.9e+20, "distance_to_the_next_conduction_band_of_its_spin_eV": 0.08, "hole_mass_mₑ": 3.0, "hole_masses_by_direction_mₑ": {"at 6° from the normal to the ab plane": 2.2, "along b": 3.3, "at 6° from a": 4.1}, "hole_density_of_states_mass_mₑ": 3.2, "effective_density_of_valence_states_at_300_K_per_cm3": 1.4e+20, "distance_to_the_next_valence_band_of_its_spin_eV": 0.11}, "structure": {"cell": {"a": 5.399, "b": 5.765, "c": 9.353, "beta": 124.63}, "sites": [["Li", "2a", 0, 0, 0], ["Pm", "4e", 0.2314, 0.0712, 0.7488], ["Os", "2d", 0.5, 0, 0.5], ["O", "4e", 0.1548, 0.1854, 0.4517], ["O", "4e", 0.2665, 0.7112, 0.4465], ["O", "4e", 0.3548, 0.0315, 0.2554]], "relaxed_in": "r²SCAN", "starting_structure": "a calculated one from the Alexandria database"}, "ground_state": {"method": "r²SCAN", "program": "our DFT code", "energy_above_hull_meV_per_atom": 0, "magnetic_order_without_4f_moments": "antiferromagnetic"}, "notes_on_the_results": {"notes": ["The gap of these bands, 1.21 eV, is well under HSE06's, 2.42, so their edges may be other states than the real ones, or have other shapes.", "The magnetic cell is twice as large as the crystal's primitive cell. That folds the bands, so the next band can be the same one, brought from another wavevector.", "The remaining notes are on the crystal's structure and ground state.", "The ground state's band edges weren't searched for again with spin–orbit coupling, so its gap with that may be too wide.", "Without a U, the gap in r²SCAN of a compound with moments on an open d shell can be several times too narrow."], "on_the_method": {"known_error": "We have no test on magnets or on bands as narrow as its electrons', whose masses depend strongly on the functional, and whose real carriers often hop as small polarons."}}, "run_times": {"this_property": ["Our DFT code, r²SCAN single point with band energies, 4 runs (40 atoms, 96 k-points, spin-polarised): from 2.1 min (bands at 62 k-points) to 6.5 min (bands at 320 k-points) on 16 vCPUs (Intel Xeon), summing to 18 min.", "BoltzTraP2, band interpolation and Boltzmann transport (40 atoms, 24 bands, 314 irreducible k-points): 8 s on 4 vCPUs (AMD EPYC).", "Together these used 4.8 vCPU-hours."]}}